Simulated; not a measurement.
{"formula": "SmIr2Ge2", "space_group": "P4/nmm", "property": "vacancy", "of": {"defect": "Ge vacancy", "site": ["Ge", "2b", 0.75, 0.25, 0.5], "charge": 0}, "method": {"name": "r²SCAN supercell, relaxed in a fixed cell", "program": "our DFT code", "known_error": "In 25 pure metals the vacancy's energy was 0.3 eV from the measured one on average and up to 1.1 eV off; no alloy or metallic compound was checked, and of magnetic compounds only two oxides, whose O vacancies were 0.3 and 0.9 eV too high."}, "notes": ["It is in a supercell of 50 atoms that repeats every 9.5 Å.", "The 4f electrons of Sm are held in the core, so their moments are left out, and their number can't change beside a vacancy.", "In the compound the chemical potential of Ge is at most its element's, and wherever it is lower, the vacancy costs less by as much.", "An element's sites are numbered in the order in which the structure lists them.", "The values leave out spin–orbit coupling.", "The remaining notes are on the crystal's structure and ground state.", "Sm is calculated as trivalent, with its 4f electrons held in the core, so their moment and levels are left out. Its PAW file is pslibrary's, regenerated with an added f projector that was set by agreement with VASP.", "The ground state's values with spin–orbit coupling are our DFT code's without it, plus the changes that VASP finds in r²SCAN, since our DFT code can't add it with our PAW files that hold 4f electrons in the core."], "values": {"formation_energy_with_its_atom_put_in_its_element_eV": 1.3, "the_same_with_no_atom_moved_eV": 2.02, "element_as": "Ge (space group Fd-3m)", "change_of_net_moment_without_4f_moments_muB": 0.0}, "structure": {"origin_choice": 2, "cell": {"a": 4.233, "c": 10.055}, "sites": [["Sm", "2c", 0.25, 0.25, 0.2545], ["Ir", "2a", 0.75, 0.25, 0], ["Ir", "2c", 0.25, 0.25, 0.6277], ["Ge", "2b", 0.75, 0.25, 0.5], ["Ge", "2c", 0.25, 0.25, 0.8686]], "relaxed_in": "r²SCAN", "starting_structure": "a calculated one from the Materials Project"}, "ground_state": {"method": "r²SCAN", "program": "our DFT code", "energy_above_hull_meV_per_atom": 0, "magnetic_order_without_4f_moments": "none"}, "notes_on_the_results": {"notes": ["Of the sites that DFT relaxed, the cheapest is Ge1.", "Relaxing moves the nearest atoms: 4 Ir by 0.66 Å inwards on average. The distances that shorten by 0.4 Å or more, to under 3.6 Å, are 4 Ir–Ir from 3.94 to 2.95 Å and 2 Ir–Ir from 4.23 to 2.99 Å.", "One Ir lies 6.6 Å away, about as far as the supercell reaches, yet its bond to one Ir, which is 5.9 Å from the defect, goes from 2.99 to 2.86 Å. So the distortion may be that of the defect and its copies together, and a lone one's may differ. A learned potential (PET-OMat) gave DFT its first guess, and found no other low minimum by pushing the atoms around this vacancy. Also relaxed: Ge1 from the undistorted crystal, 0.44 eV higher (its largest move is Ir's 0.16 Å). That comparison is only on the relaxation's coarser k-points. A further site was relaxed only with that potential, which puts Ge2 higher, though it can misrank them."]}, "run_times": {"this_property": ["The learned potential PET-OMat, relaxations of a supercell with a vacancy (49 atoms, 2 defect positions): 46 s on 16 vCPUs (AMD EPYC).", "Our DFT code, r²SCAN relaxation in a fixed cell, 3 runs (18 k-points, 5 steps): from 58 s (50 atoms) to 63 s (49 atoms) on 16 vCPUs (AMD EPYC), summing to 3.0 min.", "Our DFT code, r²SCAN single point, 6 runs (49 atoms): from 38 s (18 k-points) to 4.0 min (180 k-points) on 16 vCPUs (AMD EPYC), summing to 9.6 min.", "Our DFT code, r²SCAN single point, 2 runs (10 atoms): 14 s (90 k-points) and 1.7 min (900 k-points) on 4 vCPUs (AMD EPYC).", "Together these used 3.7 vCPU-hours.", "Its runs, timed or not, include those on the perfect crystal, but not any shared ones behind its element's energy."]}}